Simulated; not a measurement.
{"material": "amorphous Si₇₃C₂₇ at 2.223 g/cm³", "nominal_atomic_percent": {"C": 27.0, "Si": 73.0}, "how_its_cells_were_made": "Learned potentials (NEPs) cooled 6 melts of about 100 atoms (starting temperature 3100 to 3400 K) at 6.7 to 430 K/ps, at the stated density. Of several coolings of each, the amorphous one of lowest energy was annealed by the learned potential PET-MAD. The amorphous ones were 6 from the NEP fitted to PBEsol. VASP, in r²SCAN+rVV10 without spin, then relaxed each glass's atoms at 0 K. Springs hindered gas molecules from forming while it was hot. The density is an input. So fast a quench leaves far more dangling bonds than a real film has, and the composition may really crystallise or unmix.", "cell": "Number 1 of 6. One cell's values scatter about the glass's.", "atoms_in_the_cell": {"C": 27, "Si": 73}, "structure": {"method": "A learned potential's quench, last relaxed in r²SCAN+rVV10 by our DFT code.", "cubic_cell_side_angstrom": 12.105, "positions_angstrom": {"C": [[0.68, 3.85, 0.06], [1.85, 9.71, 1.25], [8.04, 0.44, 2.71], [9.95, 9.49, 11.64], [0.52, 8.25, 11.09], [0.28, 7.28, 7.16], [4.69, 0.51, 2.21], [10.75, 5.02, 5.42], [2.68, 8.8, 5.97], [10.45, 8.11, 4.89], [10.37, 0.61, 10.8], [11.65, 4.79, 2.31], [0.5, 10.1, 3.96], [8.61, 9.36, 2.4], [10.79, 6.23, 11.59], [1.96, 6.56, 1.18], [10.92, 11.3, 1.75], [9.63, 10.97, 4.87], [1.09, 6.89, 4.14], [8.87, 3.53, 3.29], [2.02, 9.72, 8.87], [9.42, 3.7, 0.0], [2.42, 2.62, 2.44], [11.44, 8.08, 1.9], [11.98, 10.27, 6.78], [0.55, 11.32, 11.29], [9.1, 6.4, 2.99]], "Si": [[2.8, 5.97, 4.31], [9.36, 1.7, 3.41], [5.27, 9.55, 1.24], [6.12, 0.5, 3.43], [3.76, 0.07, 10.98], [11.28, 3.6, 6.64], [5.4, 11.9, 0.66], [7.79, 0.26, 0.79], [3.25, 9.25, 2.47], [0.62, 3.1, 1.86], [3.37, 3.64, 3.72], [1.99, 8.16, 0.14], [9.1, 1.86, 11.49], [7.69, 6.86, 9.94], [9.03, 4.67, 6.45], [8.4, 9.94, 0.56], [8.05, 6.15, 1.44], [0.08, 0.75, 10.29], [3.69, 8.82, 9.24], [10.83, 11.19, 11.92], [8.77, 6.63, 7.77], [1.19, 6.01, 8.3], [1.06, 11.97, 4.05], [11.15, 4.65, 0.45], [3.07, 11.37, 8.74], [5.5, 6.34, 11.12], [3.82, 7.17, 6.15], [5.18, 10.36, 8.18], [8.72, 7.96, 5.8], [0.13, 9.82, 2.16], [1.3, 9.05, 7.2], [1.02, 2.83, 10.66], [11.51, 0.92, 2.51], [11.06, 8.05, 0.07], [5.75, 3.67, 1.73], [9.03, 5.61, 11.46], [9.11, 0.86, 9.35], [8.43, 9.18, 10.43], [0.59, 9.84, 10.09], [4.48, 9.46, 6.15], [8.19, 10.28, 6.0], [3.56, 3.25, 0.98], [1.85, 8.77, 4.31], [10.09, 0.64, 5.44], [5.7, 5.97, 1.35], [3.43, 6.53, 8.45], [10.86, 7.6, 8.31], [3.58, 6.86, 2.2], [0.47, 6.55, 2.37], [8.2, 3.84, 1.51], [11.14, 9.83, 5.16], [0.83, 3.61, 8.35], [8.67, 10.73, 8.46], [10.95, 9.98, 8.39], [7.57, 6.74, 4.12], [9.24, 11.04, 2.98], [2.82, 0.69, 2.41], [2.24, 5.02, 0.14], [1.27, 1.01, 8.17], [3.37, 2.47, 10.85], [4.25, 8.33, 11.47], [9.6, 2.09, 7.22], [7.52, 4.29, 4.54], [5.66, 2.86, 4.0], [11.96, 6.74, 10.17], [0.21, 0.01, 6.33], [6.13, 10.49, 4.72], [2.02, 11.42, 0.38], [3.79, 4.94, 10.29], [6.83, 8.92, 3.02], [10.19, 4.87, 3.52], [11.74, 6.78, 5.44], [9.93, 8.04, 3.0]]}}, "density": {"method": "It's an input.", "g_per_cm3": 2.22}, "pressure": {"method": "The static pressure at that density, in r²SCAN+rVV10 by our DFT code.", "known_error": "It was within 1.5 GPa of VASP's in 19 films. It depends on the quench, and isn't a prediction of a deposited film's stress.", "gpa": -6.6}, "thermal_conductivity": {"method": "Calculated by the harmonic theory of Allen and Feldman, in r²SCAN+rVV10 without spin, by our plane-wave PAW DFT code. That relaxed the cell's atoms again at its volume, to 0.003 eV/Å, and found its force constants by perturbation theory, at 500 eV and the k-point (¼, ¼, ¼). They were interpolated to 4×4×4 wavevectors. The long-ranged forces of the Born charges are left out in this cell, where the filled and empty levels at that k-point, which may be a defect's, lie within 0.5 eV, and the levels there are smeared by 0.05 eV. A mode's diffusivity sums its couplings to the others by the heat flux, and we gave that sum's delta function a Gaussian's standard deviation of 1.3 meV, which is four spacings of the lower half of the modes. The modes have Bose–Einstein statistics, and the structure is frozen at every temperature. Anharmonicity, the long free paths of sound waves, any electrons' heat and a film's interfaces are left out.", "known_error": "It failed its check, and can read far too low. For 17 films of silicon nitride, silicon and carbon at room temperature, it gave a median 0.7 of the measured value, and 0.4 to 1.0 for eight in ten. It told them apart no better than one constant does. Hydrogenated silicon came out at a third of the measured value, and a bulk diamond-like carbon at under a tenth. Three carbon films read 0.8 to 1.5 at room temperature, and 0.4 to 0.9 at 100 K.", "cautions": ["Some of these results are doubtful; see the notes after them."], "at_300_k_w_per_m_k": 0.715, "along_x_y_and_z_at_300_k_w_per_m_k": [0.58, 0.779, 0.785], "by_temperature_w_per_m_k": {"100 K": 0.367, "150 K": 0.523, "200 K": 0.619, "250 K": 0.677, "300 K": 0.715, "400 K": 0.758, "500 K": 0.78, "600 K": 0.792}, "notes_on_the_results": {"cautions": ["In this cell, halving or doubling the Gaussian changes the value at 100 K by 14%."]}}, "notes_on_the_results": {"remarks": ["The cells that count have small voids, as 3% of their volume lies over 2.5 Å from any atom."]}, "run_times": ["r²SCAN+rVV10 relaxation, perturbation theory and Allen–Feldman sums in our DFT code (100 atoms): 621 s on 16 vCPUs (AMD EPYC)."]}